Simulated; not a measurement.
{"formula": "Y2S3", "space_group": "P2_1/m", "property": "relaxed structure and ground state", "method": {"name": "r²SCAN", "program": "dft", "in_general": "The crystal is relaxed with density functional theory in a plane-wave PAW code, using r²SCAN, a meta-GGA functional, with spin. DFT starts from a learned potential's guess (PET-MAD or PET-OMat) where that lies near the starting structure, and from the starting structure too where the guess goes far. A few collinear magnetic orders are tried wherever a moment survives, and the relaxation keeps the starting symmetry unless such an order lowers it. All this is at 0 K, for perfectly ordered crystals, without zero-point energy, spin–orbit coupling, a Hubbard U or long-range dispersion forces."}, "values": {"volume_Å3_per_atom": 23.92, "density_g_per_cm3": 3.8, "formation_energy_eV_per_atom": -2.399, "cohesive_energy_eV_per_atom": 5.82, "band_gap_eV": 1.87, "least_direct_gap_eV": 1.87, "magnetic_order": "none"}, "structure": {"cell": {"a": 10.201, "b": 4.033, "c": 17.646, "beta": 98.63}, "sites": [["Y", "2e", 0.013, 0.25, 0.101], ["Y", "2e", 0.3112, 0.25, 0.4798], ["Y", "2e", 0.3126, 0.25, 0.7796], ["Y", "2e", 0.3757, 0.25, 0.0699], ["Y", "2e", 0.6702, 0.25, 0.7185], ["Y", "2e", 0.9513, 0.25, 0.3852], ["S", "2e", 0.1323, 0.25, 0.9687], ["S", "2e", 0.1816, 0.25, 0.3184], ["S", "2e", 0.2306, 0.25, 0.6273], ["S", "2e", 0.4484, 0.25, 0.9248], ["S", "2e", 0.4928, 0.25, 0.2319], ["S", "2e", 0.5491, 0.25, 0.5757], ["S", "2e", 0.7897, 0.25, 0.8687], ["S", "2e", 0.8619, 0.25, 0.2177], ["S", "2e", 0.8844, 0.25, 0.5327]], "relaxed_in": "r²SCAN", "starting_structure": "a measured one from the Crystallography Open Database", "before_relaxation": {"space_group": "P2_1/m", "cell": {"a": 10.174, "b": 4.011, "c": 17.523, "beta": 98.6}, "sites": [["Y", "2e", 0.0132, 0.25, 0.102], ["Y", "2e", 0.3111, 0.25, 0.4797], ["Y", "2e", 0.3131, 0.25, 0.7798], ["Y", "2e", 0.375, 0.25, 0.0699], ["Y", "2e", 0.6711, 0.25, 0.719], ["Y", "2e", 0.9507, 0.25, 0.3847], ["S", "2e", 0.1337, 0.25, 0.9683], ["S", "2e", 0.1794, 0.25, 0.3155], ["S", "2e", 0.2326, 0.25, 0.6269], ["S", "2e", 0.4486, 0.25, 0.9243], ["S", "2e", 0.4923, 0.25, 0.232], ["S", "2e", 0.5495, 0.25, 0.5758], ["S", "2e", 0.7891, 0.25, 0.8698], ["S", "2e", 0.8629, 0.25, 0.2183], ["S", "2e", 0.8847, 0.25, 0.5333]]}}, "measured": ["Measured at 293 K: a = 10.174 Å, b = 4.011 Å, c = 17.523 Å and β = 98.60° (European Journal of Solid State and Inorganic Chemistry 29, 1015, 1992; COD 4030479). The relaxed volume is 1.5% larger. In the measured cell, the relaxed fractional coordinates put every atom within 0.06 Å of its measured place."], "notes_on_the_results": {"notes": ["Relaxed Y₂S₃: space group P2_1/m, 30 atoms in the primitive cell, 23.92 Å³ per atom, 3.80 g/cm³", "Neighbours: Y1 and Y3 have 6 S at 2.69 to 2.86 Å [YS₆ octahedron, angles 77 to 109°]. Y2, Y4 and Y6 have 7 S at 2.69 to 2.96 Å. Y5 has 6 S at 2.63 to 2.83 Å [YS₆ octahedron, angles 84 to 99°]. S1, S2 and S3 have 4 Y at 2.66 to 2.95 Å. S4 and S6 have 4 Y at 2.63 to 2.77 Å. S5 and S7 have 5 Y at 2.75 to 2.94 Å. S8 has 4 Y (2 at 2.69, 1 at 2.75 and 1 at 2.96 Å). S9 has 5 Y (1 at 2.79, 2 at 2.82 and 2 at 2.87 Å). The shortest Y–Y distance is 3.80 Å.", "Formation energy: −2.399 eV per atom, from hcp Y (space group P6_3/mmc, ferromagnetic in r²SCAN, unlike the real metal; the moments lower it by about 40 meV per atom) and orthorhombic S₈ (space group Fddd).", "Magnetism: no moments survive from a start with parallel spins.", "Band gap (r²SCAN): 1.87 eV, direct, at Γ."]}, "run_times": {"this_calculation": ["r²SCAN single point, 2 runs (30 atoms): 14 s (16 k-points, spin-polarised) and 15 s (60 k-points) on 16 vCPUs (AMD EPYC).", "r²SCAN relaxation (30 atoms, 16 k-points, 6 steps): 13 s on 16 vCPUs (AMD EPYC).", "r²SCAN single point with band energies, 2 runs (30 atoms, 16 k-points): 8 s (bands at 5 k-points) and 15 s (bands at 52 k-points) on 16 vCPUs (AMD EPYC).", "Together these used 17 vCPU-minutes."]}}